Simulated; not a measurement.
{"formula": "Bi2Te3", "space_group": "R-3m", "property": "the optical frequencies, with the atoms that move in each", "method": {"name": "lattice dynamics at Γ, starting from the crystal as relaxed in revPBE", "program": "our DFT code", "run_in": "revPBE", "as_run": ["Our DFT code calculated the vibrations at Γ by perturbation theory in revPBE, for the relaxed crystal."], "in_general": "The harmonic frequencies at the zone centre of the primitive cell are calculated in the ground state's own method and magnetic order, for a metal or an insulator. They leave out the longitudinal shift, anharmonicity and the rest of the zone, so they can't show that a crystal is stable. Against 15 or more crystals' measurements, r²SCAN's and HSE06's highest frequency was typically 2 or 3% off, more if soft. Our DFT code gives the force constants, or VASP the forces on displaced atoms, from which our own scripts take them. The scripts impose the crystal's symmetry and the acoustic sum rule, and find the modes."}, "notes": ["Our DFT code calculated the vibrations at Γ by perturbation theory in revPBE, for the relaxed crystal."], "caution": "Some of these results are doubtful; see the notes after them.", "values": {"lowest_optical_vibration_at_Γ_in_cm⁻¹": 34, "highest_vibration_at_Γ_without_the_longitudinal_shift_in_cm⁻¹": 138}, "structure": {"cell": {"a": 4.472, "c": 42.7}, "sites": [["Bi", "6c", 0, 0, 0.382], ["Te", "3a", 0, 0, 0], ["Te", "6c", 0, 0, 0.2446]], "relaxed_in": "revPBE", "starting_structure": "a measured one from the Crystallography Open Database"}, "notes_on_the_results": {"notes": ["Optical vibrations at Γ in cm⁻¹, each with the element that has the largest share of its kinetic energy: 34 (×2, 69% Bi), 51 (54% Bi), 59 (×2, 58% Te), 96 (×2, 94% Te), 100 (×2, 69% Te), 107 (99% Te), 133 (53% Te), 138 (54% Te). In a polar crystal these are the transverse frequencies.", "Each element's frequency in cm⁻¹, if one of its atoms moved in every primitive cell, all in step, with the other atoms held, as a root mean square over sites and directions: Bi 71 and Te 87. The root mean square of all the frequencies at Γ, with the three acoustic ones as zero, is 81 cm⁻¹."], "on_the_method": {"caveats": ["Its layers, chains or molecules are all but unbound in this functional, so its volume probably depends on where the relaxation stopped."]}}, "run_times": {"this_calculation": ["Our DFT code, revPBE DFPT Γ-point phonons with their ground state (5 atoms, 98 k-points): 77 s on 4 vCPUs (Intel Xeon).", "Our DFT code, revPBE DFPT Γ-point phonons with their ground state (5 atoms, 432 k-points): 5.1 min on 16 vCPUs (Intel Xeon).", "Together these used 86 vCPU-minutes."]}}